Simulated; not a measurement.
{"formula": "V3B4", "space_group": "Immm", "property": "phonon spectrum", "method": {"name": "harmonic phonons by finite displacements in r²SCAN", "program": "The DFT code for the forces and phonopy 4.13 for the interpolation, with our own scripts for the force constants and sums", "known_error": "In our tests on crystals that r²SCAN makes metals without moments, the entropy at 298 K was typically 2% from the measured one and at worst 13% too low (13 crystals), the highest optical frequency at Γ, without any longitudinal shift, typically 4% and at worst 14% (14), and the zone's boundary wasn't tested."}, "notes": ["The force constants are from frozen waves at 12 distinct wavevectors, on a superlattice that is at least 8 Å across.", "The electrons are smeared by 0.15 eV, which weakens any anomaly that comes from the Fermi surface.", "On a superlattice under 10 Å across the displacements may be off by 5% or more, since it has few of the long waves on which they rest.", "The sums over the modes are given whether or not the crystal survives to each temperature, and leave out anharmonicity, thermal expansion and the electrons' part.", "The k-points can move a metal's low modes far: in our tests a denser mesh raised one by half in one metal, and made a large imaginary one real in another.", "An instability that the Fermi surface causes between the calculated wavevectors could be missed, as could a weak one to a uniform strain.", "The Debye temperature is that of a Debye spectrum with the same mean frequency, and can lie far from the usual one, which rests on the sound waves.", "The dispersion's lines are in the reciprocal axes of the conventional cell, and run from Γ up to the wave that doubles the primitive cell. A point with * is interpolated, which is least sure for the lowest branches, and can make a real mode imaginary. On a superlattice under 10 Å across, a low mode with * can be off by half or more, as one was in our test of HfVGe.", "Wavevectors q are in the reciprocal axes of the conventional cell.", "The remaining notes are on the crystal's structure and ground state.", "A real form can lie above another if it is made at high pressure or temperature. DFT can also misrank two forms, as r²SCAN puts rutile above anatase, and hcp Co above bcc."], "values": {"has_imaginary_modes": false, "highest_frequency_cm-1": 926, "optical_frequencies_at_gamma_cm-1": [250, 254, 275, 286, 333, 356, 514, 530, 545, 558, 568, 580, 585, 617, 749, 858, 860, 910], "frequencies_at_zone_boundary_cm-1": {"q = (0, 0, 1)": [141, 150, 170, 174, 245, 251, 286, 304, 351, 511, 520, 543, 554, 569, 574, 586, 626, 741, 848, 865, 915], "q = (0, 1/2, 1/2)": [270, 286, 290, 293, 296, 310, 314, 332, 352, 474, 506, 508, 583, 609, 612, 633, 634, 737, 855, 861, 897], "q = (1/2, 0, 1/2)": [270, 284, 294, 295, 296, 309, 338, 339, 349, 534, 563, 563, 568, 569, 578, 579, 760, 789, 816, 857, 926], "q = (1/2, 1/2, 0)": [297, 300, 315, 317, 322, 326, 327, 348, 352, 522, 556, 577, 598, 604, 613, 620, 742, 776, 803, 836, 922]}, "dispersion_cm-1": {"(ζ, 0, 0)": {"ζ = 0": [0, 0, 0, 250, 254, 275, 285, 333, 356, 514, 530, 545, 558, 568, 580, 585, 617, 749, 858, 860, 910], "ζ = 1/4*": [182, 186, 257, 280, 296, 302, 306, 325, 345, 529, 540, 560, 570, 574, 578, 588, 661, 739, 844, 869, 918], "ζ = 1/2": [269, 284, 294, 295, 296, 309, 337, 342, 347, 533, 563, 563, 568, 569, 578, 579, 759, 789, 817, 857, 926], "ζ = 3/4*": [218, 222, 233, 233, 304, 307, 320, 325, 348, 530, 544, 558, 566, 572, 581, 587, 653, 739, 844, 871, 917], "ζ = 1": [141, 150, 170, 174, 245, 251, 286, 304, 351, 511, 520, 543, 554, 569, 574, 586, 626, 741, 848, 865, 915]}, "(0, ζ, 0)": {"ζ = 0": [0, 0, 0, 250, 254, 275, 285, 333, 356, 514, 530, 545, 558, 568, 580, 585, 617, 749, 858, 860, 910], "ζ = 1/4*": [170, 181, 234, 270, 293, 295, 299, 330, 346, 497, 521, 526, 590, 592, 597, 606, 608, 744, 857, 859, 903], "ζ = 1/2": [269, 285, 290, 290, 303, 308, 310, 334, 352, 474, 506, 507, 583, 608, 614, 633, 633, 737, 855, 861, 896], "ζ = 3/4*": [208, 213, 222, 231, 296, 298, 308, 321, 339, 496, 510, 524, 590, 594, 601, 602, 605, 738, 855, 860, 906], "ζ = 1": [141, 150, 170, 174, 245, 251, 286, 304, 351, 511, 520, 543, 554, 569, 574, 586, 626, 741, 848, 865, 915]}, "(0, 0, ζ)": {"ζ = 0": [0, 0, 0, 250, 254, 275, 285, 333, 356, 514, 530, 545, 558, 568, 580, 585, 617, 749, 858, 860, 910], "ζ = 1/4*": [41, 42, 70, 240, 244, 278, 290, 329, 358, 514, 532, 542, 557, 568, 578, 585, 618, 748, 854, 863, 911], "ζ = 1/2": [82, 83, 137, 219, 222, 283, 297, 315, 358, 513, 535, 538, 555, 570, 575, 585, 622, 746, 851, 865, 914], "ζ = 3/4*": [119, 122, 193, 194, 196, 285, 288, 302, 354, 512, 525, 542, 554, 570, 574, 586, 625, 742, 849, 865, 915], "ζ = 1": [141, 150, 170, 174, 245, 251, 286, 304, 351, 511, 520, 543, 554, 569, 574, 586, 626, 741, 848, 865, 915]}}, "density_of_states": {"bin_width_cm-1": 50, "percent_of_modes": [0, 0, 1, 2, 4, 13, 23, 1, 0, 1, 9, 17, 9, 1, 4, 2, 4, 6, 5]}, "mean_frequency_cm-1": 507, "mean_frequency_by_element_cm-1": {"V": 310, "B": 655}, "debye_temperature_of_the_mean_frequency_K": 973, "widest_gap_cm-1": 116, "branch_groups": [{"branches": 9, "range_cm-1": [0, 358], "kinetic_energy_percent": {"V": 95}}, {"branches": 11, "range_cm-1": [474, 871], "kinetic_energy_percent": {"B": 96}}, {"branches": 1, "range_cm-1": [896, 926], "kinetic_energy_percent": {"B": 99}}], "zero_point_energy_meV_per_atom": 94.3, "vibrational_free_energy_meV_per_atom": {"50 K": 94, "100 K": 94, "200 K": 91, "298 K": 82, "600 K": 26, "1000 K": -100}, "vibrational_entropy_J_per_K_mol_atoms": {"50 K": 0.1, "100 K": 1.1, "200 K": 5.6, "298 K": 10.8, "600 K": 24.2, "1000 K": 35.8}, "isochoric_heat_capacity_J_per_K_mol_atoms": {"50 K": 0.3, "100 K": 3.2, "200 K": 10.5, "298 K": 15.6, "600 K": 21.8, "1000 K": 23.7}, "isochoric_specific_heat_at_298_K_J_per_g_K": 0.557, "mean_on_site_force_constant_N_per_m": {"V": 307, "B": 288}, "rms_displacement_along_one_axis_at_298_K_Å": {"V": 0.046, "B": 0.057}, "rms_displacement_along_one_axis_at_0_K_Å": {"V": 0.034, "B": 0.051}, "rms_displacement_by_axis_at_298_K_Å": {"V": {"a": 0.046, "b": 0.046, "c": 0.045}, "B": {"a": 0.054, "b": 0.06, "c": 0.056}}}, "measured": ["Measured: heat capacity 119.01 J/(mol K) (298 K)."], "structure": {"cell": {"a": 2.968, "b": 3.025, "c": 13.153}, "sites": [["V", "2a", 0, 0, 0], ["V", "4j", 0.5, 0, 0.1875], ["B", "4i", 0, 0, 0.4344], ["B", "4j", 0.5, 0, 0.3633]], "relaxed_in": "r²SCAN", "starting_structure": "a calculated one from the Materials Project"}, "ground_state": {"method": "r²SCAN", "program": "dft", "energy_above_hull_meV_per_atom": 6, "magnetic_order": "none"}, "notes_on_the_results": {"notes": ["The zone's boundary is listed only where a wave doubles the cell. The softest mode there has 80% of its kinetic energy on V and 20% on B, and moves the atoms mostly along b. V moves furthest.", "The remaining notes are on the crystal's structure and ground state.", "The crystal lies 6 meV per atom above another structure of this formula, one from our own calculations in space group P-4m2."]}, "run_times": {"this_property": ["r²SCAN single point (7 atoms, 1,536 k-points): 25 s on 4 vCPUs (Intel Xeon).", "r²SCAN single point, 72 runs: from 10 s (7 atoms, 1,536 k-points) to 3.4 min (28 atoms, 384 k-points) on 16 vCPUs, summing to 82 min.", "phonopy, phonon spectrum and thermal properties from given force constants (7 atoms): 2 s on 4 vCPUs (AMD EPYC).", "phonopy, phonon density of states from given force constants (7 atoms): 2 s on 4 vCPUs (AMD EPYC).", "phonopy, phonon dispersion from given force constants (7 atoms): 2 s on 4 vCPUs (AMD EPYC).", "Together these used 22 vCPU-hours."]}}